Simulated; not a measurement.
{"material": "Fm-3m NiSi₂(110) on Pm-3m NbRh₃(110)", "family": "joints between two conductors", "design": {"substrate": "NbRh3", "film": "NiSi2", "fit": 1}, "method": "One abrupt interface between two stoichiometric slabs in vacuum, at 0 K, with the film strained to the substrate. Indices are on the axes of each space group's standard setting. Each crystal was relaxed beforehand in r²SCAN+rVV10 in VASP. The learned potential PET-MAD ranked its faces and endings, and with D3 chose the arrangement, and but for magnetic metals and some other magnets set the film's thinning and inner displacements and each slab's far face, which DFT holds as they are. r²SCAN+rVV10 in our DFT code (PAW, 480 eV, dipole correction) relaxed up to 6 Å on each side of the interface, and the same atoms of each slab alone, for up to three pairs of endings. The values are those of the pair with the highest work of separation less the cost of its two cuts, which is the potential's less what the bare slabs gain in DFT.", "check_against_measurements": {"summary": "The works were compared with published values for 30 pairs. The 6 pairs of solid elements, whose values rest on estimated surface energies, were 0.27 J/m² off (root mean square), but the 24 of a metal on a carbide, nitride or boride, mostly measured as liquid drops and then raised by 28% (the median by which the solid metals' calculated surface energies exceed their liquids' measured surface tensions), were 1.3 J/m² too high on average, and their differences hardly beat predicting none (1.15 against 1.26 J/m²). The work functions of 41 faces, nearly all of elements, were 0.31 eV off, and 0.11 eV too low on average. Works between other compounds, and the distance, are unchecked. About a fifth of the library was added after this comparison: most of its magnets, ordered alloys and semimetals, every crystal of over 24 atoms, and those with Pr, Nd or a noble gas.", "properties": {"work of separation": {"bar": "missed, with an error in a change of 1.18 J/m², against a bar of 0.45 and 1.44 for predicting no change", "least_change_taken_as_resolved": "1.45 J/m²"}, "contact potential": {"bar": "missed, with an error in a change of 0.41 eV, against a bar of 0.30 and 0.82 for predicting no change", "least_change_taken_as_resolved": "0.45 eV"}}}, "warnings": ["Nothing tests how far the two crystals would react in time, or whether this interface could be grown. Other faces, endings or oxygen contents can give very different values."], "substrate": {"formula": "NbRh3", "space_group": "Pm-3m", "lattice_lengths_A": [3.86, 3.86, 3.86], "face": "(110)", "cells_in_the_ending": 1, "outer_planes_before_relaxing": "Rh₂, NbRh at 1.4 Å, Rh₂ at 2.7 Å", "on_the_relaxed_bare_face": "each element's outermost atom lies at a depth of 0.0 Å for Rh and 1.2 Å for Nb", "bare_work_function_eV": 4.33}, "film": {"formula": "NiSi2", "space_group": "Fm-3m", "lattice_lengths_A": [5.375, 5.375, 5.375], "face": "(110)", "cells_in_the_ending": 1, "outer_planes_before_relaxing": "NiSi₂, NiSi₂ at 1.9 Å", "on_the_relaxed_bare_face": "each element's outermost atom lies at a depth of 0.0 Å for Si and 0.1 Å for Ni", "note": "The lattice lengths are the unstrained crystal's, and the bare levels the strained film's.", "bare_work_function_eV": 4.77}, "fit": "1 cell of NiSi₂(110) on 1 of NbRh₃(110), with [1-10] along [001], in 21.1 Å² and 41 atoms; the film is strained by +1.6% and +1.6% in the plane and −0.9% along its normal", "values": {"work_of_separation_J_per_m2": 4.43, "shortest_distance_across_A": 2.31, "contact_potential_eV": 0.44}, "standard_errors": {}, "definitions": {"work_of_separation_J_per_m2": "The energy to part the interface into two relaxed slabs, with the film still strained.", "shortest_distance_across_A": "The shortest distance between an atom of the substrate and one of the film.", "contact_potential_eV": "The film's work function less the substrate's, on the bare faces that join."}, "search": ["the learned potential PET-MAD, with D3's dispersion, relaxed 30 placings of 3 pairs of endings, and has a work of separation of 4.70 J/m² for this one", "NbRh₃ ends, before relaxing and in one cell of its face, in Rh₂, NbRh at 1.4 Å, Rh₂ at 2.7 Å", "NiSi₂ ends, before relaxing and in one cell of its face, in NiSi₂, NiSi₂ at 1.9 Å"], "other_endings": ["in the same DFT with NbRh₃ ending in NbRh, Rh₂ at 1.4 Å, NbRh at 2.7 Å, which ranks 0.64 J/m² behind: contact potential +0.69 eV and work of separation 3.80 J/m², with a bare work function of 4.08 eV for NbRh₃ and Si–Rh nearest across (its joined cell's furthest atom, of Si, moved 1.07 Å)", "in the same DFT with NbRh₃ ending in Rh, NbRh at 1.4 Å, Rh₂ at 2.7 Å (the cut goes through a plane of Rh₂, and leaves it partly filled, with Rh), which ranks 0.75 J/m² behind: contact potential +0.65 eV and work of separation 4.00 J/m², with a bare work function of 4.12 eV for NbRh₃ and Si–Rh nearest across (its joined cell's furthest atom, of Nb, moved 0.13 Å)"], "bonding": "shortest distance across 2.31 Å (Si–Rh, the film's atom first); contacts within 1.17 times their covalent radii and 0.7 Å of both atoms' shortest: Si–Rh 19.0 per nm² at 2.31–2.35 Å, Ni–Rh 9.5 per nm² at 2.74 Å", "structure": {"cell_A": [[3.86, 0.0, 0.0], [0.0, 5.458, 0.0], [0.0, 0.0, 38.4]], "symbols": "Nb Rh Rh Rh Nb Rh Rh Rh Nb Rh Rh Rh Nb Rh Rh Rh Nb Rh Rh Rh Ni Si Si Ni Si Si Ni Si Si Ni Si Si Ni Si Si Ni Si Si Ni Si Si", "substrate_atoms": 20, "positions_from_the_learned_potential_A": [[3.86, 2.73, 6.66], [3.86, 5.45, 6.58], [1.93, 4.07, 7.76], [1.93, 1.38, 7.76], [3.86, 5.46, 9.19], [3.86, 2.72, 9.18], [1.93, 1.36, 10.55], [1.93, 4.09, 10.55], [0.0, 2.73, 11.92], [0.0, 0.0, 11.92], [1.93, 4.09, 13.28], [1.93, 1.36, 13.28], [3.86, 5.46, 14.68], [0.0, 2.73, 14.65], [1.93, 1.36, 15.97], [1.93, 4.08, 16.0], [3.86, 2.72, 17.4], [0.0, 5.44, 17.34], [1.93, 4.11, 18.69], [1.93, 1.34, 18.66], [0.0, 4.11, 31.71], [1.94, 2.67, 31.82], [1.94, 0.09, 31.82], [1.93, 1.38, 29.79], [0.0, 0.04, 29.95], [0.0, 2.72, 29.95], [0.0, 4.11, 28.03], [1.93, 2.78, 28.01], [1.93, 5.44, 28.02], [1.93, 1.38, 26.16], [3.86, 0.03, 26.16], [0.0, 2.72, 26.16], [0.0, 4.11, 24.29], [1.93, 2.78, 24.3], [1.93, 5.44, 24.3], [1.93, 1.38, 22.49], [0.0, 0.03, 22.39], [3.86, 2.73, 22.38], [0.0, 4.1, 20.61], [1.93, 2.68, 20.54], [1.93, 0.04, 20.59]], "relaxed_positions_A": [[3.86, 2.73, 6.66], [3.86, 5.45, 6.58], [1.93, 4.07, 7.76], [1.93, 1.38, 7.76], [3.86, 5.46, 9.19], [3.86, 2.72, 9.18], [1.93, 1.36, 10.55], [1.93, 4.09, 10.55], [0.0, 2.73, 11.92], [0.0, 0.0, 11.92], [1.93, 4.09, 13.28], [1.93, 1.36, 13.28], [3.86, 5.45, 14.68], [-0.0, 2.73, 14.65], [1.93, 1.36, 15.96], [1.93, 4.09, 16.0], [3.86, 2.72, 17.4], [-0.0, 5.44, 17.32], [1.93, 4.13, 18.7], [1.93, 1.36, 18.66], [0.01, 4.11, 31.77], [1.94, 2.68, 31.88], [1.94, 0.09, 31.88], [1.93, 1.38, 29.85], [0.0, 0.05, 30.01], [0.0, 2.72, 30.01], [0.0, 4.11, 28.09], [1.93, 2.78, 28.07], [1.93, 5.44, 28.08], [1.93, 1.38, 26.22], [3.86, 0.03, 26.22], [0.0, 2.73, 26.22], [0.0, 4.11, 24.35], [1.93, 2.77, 24.34], [1.93, 5.45, 24.34], [1.93, 1.38, 22.53], [0.0, 0.02, 22.41], [3.86, 2.73, 22.42], [0.0, 4.09, 20.64], [1.93, 2.68, 20.56], [1.93, 0.05, 20.61]], "largest_force_eV_per_A": 0.012}, "run_times": ["structure search with the learned potential PET-MAD and D3 (41 atoms): 146 s on 16 vCPUs (AMD EPYC).", "r²SCAN+rVV10 relaxation of a slab in our DFT code, 7 runs (20 to 41 atoms): 16 to 79 s each on 16 vCPUs (AMD EPYC, Intel Xeon).", "r²SCAN+rVV10 single point of a slab in our DFT code, 7 runs (20 to 41 atoms): 17 to 112 s each on 16 vCPUs (AMD EPYC, Intel Xeon)."]}